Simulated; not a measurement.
{"formula": "Au2In3Ga9", "space_group": "Immm", "property": "Bader charges", "method": {"name": "r²SCAN, with Bader's analysis of the density", "program": "our DFT code", "known_error": "In our tests on over 100 crystals, our DFT code's and VASP's mean charges of an element differed by 0.01 e in the median, and by about 0.3 e at most, in perchlorates, where our DFT code's match a calculation with all the electrons."}, "notes": ["Sites are numbered by element in the order of the structure's list, and are given only where an element's atoms differ by 0.05 e or more.", "A Bader charge is not an oxidation state: in a salt it's usually smaller, and in an alloy it also counts how the atoms share the space.", "Our own script averages the atoms' charges, and gives any maximum of the density on a bond between two like atoms of a non-metal or metalloid to those atoms.", "Electrons between the atoms, as in an electride, count as an atom's unless the density has a maximum there.", "The values leave out spin–orbit coupling."], "values": {"mean_charges_e": {"Au": -0.89, "In": 0.37, "Ga": 0.08}, "charges_of_unlike_sites_e": {"Ga1": -0.07, "Ga2": 0.02, "Ga3": 0.17}, "mean_basin_volumes_Å3": {"Au": 23.3, "In": 23.0, "Ga": 18.1}}, "structure": {"cell": {"a": 4.293, "b": 10.757, "c": 12.068}, "sites": [["Au", "4g", 0, 0.2752, 0], ["In", "2b", 0, 0.5, 0.5], ["In", "4j", 0.5, 0, 0.3254], ["Ga", "2c", 0.5, 0.5, 0], ["Ga", "8l", 0, 0.1203, 0.1706], ["Ga", "8l", 0, 0.2182, 0.3666]], "relaxed_in": "r²SCAN", "starting_structure": "a calculated one from the Alexandria database"}, "ground_state": {"method": "r²SCAN", "program": "our DFT code", "energy_above_hull_meV_per_atom": 120, "magnetic_order": "none"}, "run_times": {"this_property": ["Our DFT code, r²SCAN single point with Bader charges (14 atoms, 324 k-points): 17 s on 16 vCPUs (AMD EPYC)."]}}